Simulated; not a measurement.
{"formula": "ScCuZn3", "space_group": "P2_1/m", "property": "Bader charges", "method": {"name": "r²SCAN, with Bader's analysis of the density", "program": "our DFT code", "known_error": "In our tests on over 100 crystals, our DFT code's and VASP's mean charges of an element differed by 0.01 e in the median, and by about 0.3 e at most, in perchlorates, where our DFT code's match a calculation with all the electrons."}, "notes": ["Sites are numbered by element in the order of the structure's list, and are given only where an element's atoms differ by 0.05 e or more.", "A Bader charge is not an oxidation state: in a salt it's usually smaller, and in an alloy it also counts how the atoms share the space.", "Our own script averages the atoms' charges, and gives any maximum of the density on a bond between two like atoms of a non-metal or metalloid to those atoms.", "Electrons between the atoms, as in an electride, count as an atom's unless the density has a maximum there."], "structure": {"cell": {"a": 5.005, "b": 5.102, "c": 6.526, "beta": 112}, "sites": [["Sc", "2e", 0.2124, 0.25, 0.1361], ["Cu", "2e", 0.624, 0.25, 0.9649], ["Zn", "2e", 0.681, 0.25, 0.6136], ["Zn", "4f", 0.21, 0.0041, 0.6871]], "relaxed_in": "r²SCAN", "starting_structure": "a calculated one from the Alexandria database"}, "values": {"mean_charges_e": {"Sc": 1.55, "Cu": -0.86, "Zn": -0.23}, "charges_of_unlike_sites_e": {"Zn1": -0.33, "Zn2": -0.18}, "mean_basin_volumes_Å3": {"Sc": 11.9, "Cu": 16.6, "Zn": 16.3}}, "ground_state": {"method": "r²SCAN", "program": "our DFT code", "energy_above_hull_meV_per_atom": 74, "magnetic_order": "none"}, "run_times": {"this_property": ["Our DFT code, r²SCAN single point with Bader charges (10 atoms, 576 k-points): 16 s on 16 vCPUs (AMD EPYC)."]}}